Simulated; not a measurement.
{"formula": "Bi3GaO6", "space_group": "P2_1/c", "property": "Bader charges", "method": {"name": "r²SCAN, with Bader's analysis of the density", "program": "our DFT code", "known_error": "In our tests on over 100 crystals, our DFT code's and VASP's mean charges of an element differed by 0.01 e in the median, and by about 0.3 e at most, in perchlorates, where our DFT code's match a calculation with all the electrons."}, "notes": ["A Bader charge is not an oxidation state: in a salt it's usually smaller, and in an alloy it also counts how the atoms share the space.", "Our own script averages the atoms' charges, and gives any maximum of the density on a bond between two like atoms of a non-metal or metalloid to those atoms.", "The values leave out spin–orbit coupling.", "The remaining notes are on the crystal's structure and ground state.", "With spin–orbit coupling a gap in r²SCAN is usually too narrow, so it needn't be nearer the real one than the gap without."], "caution": "The crystal's structure or ground state is in some doubt; see the notes after the results.", "values": {"mean_charges_e": {"Bi": 1.89, "Ga": 1.99, "O": -1.28}, "mean_basin_volumes_Å3": {"Bi": 17.6, "Ga": 7.3, "O": 13.1}}, "structure": {"cell": {"a": 5.528, "b": 6.167, "c": 9.735, "beta": 123.3}, "sites": [["Bi", "2a", 0, 0, 0], ["Bi", "4e", 0.224, 0.038, 0.7351], ["Ga", "2d", 0.5, 0, 0.5], ["O", "4e", 0.1436, 0.157, 0.4604], ["O", "4e", 0.2692, 0.7195, 0.4229], ["O", "4e", 0.4046, 0.0608, 0.2731]], "relaxed_in": "r²SCAN", "starting_structure": "a calculated one from the Alexandria database"}, "ground_state": {"method": "r²SCAN", "program": "our DFT code", "energy_above_hull_meV_per_atom": 116, "magnetic_order": "none"}, "notes_on_the_results": {"notes": ["The remaining notes are on the crystal's structure and ground state.", "Another structure of this formula, one from Alexandria in space group Cmc2_1, lies 58 meV per atom below the crystal.", "Without spin–orbit coupling, a wide gap in r²SCAN of an oxide of Bi is typically within about 10% of the measured edge of absorption."]}, "run_times": {"this_property": ["Our DFT code, r²SCAN single point with Bader charges (20 atoms, 140 k-points): 12 s on 16 vCPUs (AMD EPYC)."]}}